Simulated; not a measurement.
{"formula": "HgNpSnBr6", "space_group": "P312", "property": "Bader charges", "method": {"name": "r²SCAN+rVV10, with Bader's analysis of the density", "program": "our DFT code", "known_error": "In our tests on over 100 crystals, our DFT code's and VASP's mean charges of an element differed by 0.01 e in the median, and by about 0.3 e at most, in perchlorates, where our DFT code's match a calculation with all the electrons."}, "notes": ["A Bader charge is not an oxidation state: in a salt it's usually smaller, and in an alloy it also counts how the atoms share the space.", "Our own script averages the atoms' charges, and gives any maximum of the density on a bond between two like atoms of a non-metal or metalloid to those atoms.", "The values leave out spin–orbit coupling.", "The remaining notes are on the crystal's structure and ground state.", "A partly filled 5f shell has several states in r²SCAN, and a calculation can end in one that is up to 0.1 eV per atom above the lowest, with another gap and another ranking of the magnetic orders.", "The ground state's moments on neptunium are the spins alone, without the orbital moments that spin–orbit coupling brings. The real moments on neptunium, and their order, may be quite different, or they may vanish.", "r²SCAN puts the filled 5f levels of neptunium too high and the empty ones too low, so the real gap may be much wider than r²SCAN's, as it was by 1.5 to 2 eV in our tests of three dioxides.", "r²SCAN+rVV10 can choose the wrong magnetic order, or give one to a crystal that really has none."], "caution": "The crystal's structure or ground state is in some doubt; see the notes after the results.", "structure": {"cell": {"a": 7.531, "c": 7.118}, "sites": [["Hg", "1a", 0, 0, 0], ["Np", "1d", "1/3", "2/3", 0.5], ["Sn", "1f", "2/3", "1/3", 0.5], ["Br", "6l", 0.0182, 0.3822, 0.274]], "relaxed_in": "r²SCAN+rVV10", "starting_structure": "a calculated one from the Alexandria database"}, "values": {"mean_charges_e": {"Hg": 0.06, "Np": 2.1, "Sn": 1.22, "Br": -0.56}, "mean_basin_volumes_Å3": {"Hg": 41.8, "Np": 19.9, "Sn": 23.6, "Br": 41.0}}, "ground_state": {"method": "r²SCAN+rVV10", "program": "our DFT code", "energy_above_hull_meV_per_atom": 152, "magnetic_order": "ferromagnetic", "kind_of_order_is_decided_in_this_method": false}, "notes_on_the_results": {"notes": ["The basins leave out 5% of the cell, where the density is under 0.001 electrons per bohr³.", "The remaining notes are on the crystal's structure and ground state.", "The crystal's relaxation moved far from the starting structure.", "The crystal's strongest bonds, judged by their lengths, formed layers before its relaxation, and now form a three-dimensional network.", "The magnetic order is undecided, since the lowest states are too close to rank with confidence.", "The gap depends on the order: in r²SCAN+rVV10 and on the same k-points, another state, with opposed spins and no net moment, has a gap that is 0.10 eV wider."]}, "run_times": {"this_property": ["Our DFT code, r²SCAN+rVV10 single point with Bader charges (9 atoms, 150 k-points, spin-polarised): 65 s on 16 vCPUs (Intel Xeon)."]}}